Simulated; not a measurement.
{"formula": "Au2SnTe2", "space_group": "R-3m", "property": "band gap", "method": {"name": "HSE06, without phonons or spin–orbit coupling, but for the values that name the coupling", "program": "dft", "known_error": "In our tests HSE06 closed several narrow gaps, of up to 0.3 eV, and an optical one of 0.75 eV. A zero can also be false where the real crystal has a lower symmetry."}, "notes": ["The calculation keeps the crystal's symmetry, so it could miss a gap that needs orbitals or charges to order, or atoms to pair."], "caution": "The crystal's structure or ground state is in some doubt; see the notes after the results.", "structure": {"cell": {"a": 4.57, "c": 22.259}, "sites": [["Au", "6c", 0, 0, 0.406], ["Sn", "3a", 0, 0, 0], ["Te", "6c", 0, 0, 0.2305]], "relaxed_in": "r²SCAN+rVV10", "starting_structure": "a calculated one from the Alexandria database"}, "values": {"band_gap_eV": 0.0, "band_gap_with_spin_orbit_eV": 0.0}, "ground_state": {"method": "r²SCAN+rVV10", "program": "dft", "energy_above_hull_meV_per_atom": 125, "band_gap_eV": 0.0, "band_gap_with_spin_orbit_eV": 0.0, "magnetic_order": "none"}, "notes_on_the_results": {"notes": ["The valence and conduction bands overlap, by at least 0.16 eV.", "When HSE06 is made self-consistent with spin–orbit coupling, any gap is still under 0.05 eV.", "The remaining notes are on the crystal's structure and ground state.", "Started from a learned potential's guess instead, DFT relaxes the crystal into another form, with space group R-3m and 24.63 Å³ per atom, which is 43 meV per atom lower, and which the energy above the hull doesn't count.", "The ground state's bands, in r²SCAN+rVV10, touch or overlap only slightly, and that functional can close a real gap."]}, "run_times": {"this_property": ["HSE06 single point with band energies (5 atoms, 108 k-points, bands at 6 k-points): 24 s on 16 vCPUs (Intel Xeon).", "HSE06+SOC single point with band energies (5 atoms, 108 k-points, bands at 2 k-points): 3.5 min on 16 vCPUs (Intel Xeon).", "Together these used 62 vCPU-minutes."]}}